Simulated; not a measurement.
{"formula": "BAs", "space_group": "F-43m", "property": "the elastic constants, and the bulk, shear and Young's moduli, in a hybrid", "method": {"name": "small strains in a hybrid, starting from the crystal as relaxed in B3LYP", "program": "dft", "run_in": "B3LYP", "as_run": ["The DFT code strained the relaxed crystal in B3LYP. Its stresses are corrected for a coarse k-mesh by runs of r²SCAN."], "in_general": "The crystal is strained slightly along each independent direction, in the hybrid that relaxed it and its own magnetic order. Each cell's atoms are relaxed on a coarse k-mesh, and r²SCAN's change of stress on a fine one corrects for that, except in a magnetic or correlated insulator, or where a strain nearly closes r²SCAN's gap. The moduli are Hill's means at 0 K. The DFT code relaxes the crystal and each strained cell's atoms, and gives the stresses. Our own scripts combine them and fit the constants."}, "notes": ["The DFT code strained the relaxed crystal in B3LYP. Its stresses are corrected for a coarse k-mesh by runs of r²SCAN."], "structure": {"cell": {"a": 4.822}, "sites": [["B", "4a", 0, 0, 0], ["As", "4c", 0.25, 0.25, 0.25]], "relaxed_in": "B3LYP", "starting_structure": "a measured one from the Crystallography Open Database"}, "values": {"bulk_modulus_in_GPa": 132, "shear_modulus_in_GPa": 134, "Young's_modulus_in_GPa": 301}, "notes_on_the_results": {"notes": ["Elastic constants in GPa (atoms relaxed under strains of about 1%): C₁₁ = 280, C₁₂ = 58.1, C₄₄ = 152.", "A polycrystal, by Hill's mean: bulk modulus 132 GPa, shear modulus 134 GPa, Young's modulus 301 GPa, Poisson's ratio 0.12.", "Held at the hybrid's lattice and not its own, and with its atoms relaxed, r²SCAN gives a bulk modulus of 128 GPa and a shear modulus of 132 GPa."]}, "run_times": {"this_calculation": ["r²SCAN relaxation in a fixed cell for the elastic constants, 3 runs (2 atoms, 9×9×9 k-mesh): from 3 s (1 step) to 10 s (3 steps) on 4 vCPUs, summing to 18 s.", "B3LYP relaxation in a fixed cell for the elastic constants, 2 runs (2 atoms, 6×6×6 k-mesh, 2 steps): 13 to 15 s each on 16 vCPUs (AMD EPYC).", "r²SCAN single point for the elastic constants, 4 runs (2 atoms): from 1 s (6×6×6 k-mesh) to 6 s (9×9×9 k-mesh) on 4 vCPUs, summing to 12 s.", "Together these used 9.5 vCPU-minutes."]}}